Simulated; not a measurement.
{"formula": "VCoPt14", "space_group": "P4/mmm", "property": "orbital make-up of the electronic states", "method": {"name": "r²SCAN, with Löwdin's projections of the states", "program": "our DFT code", "known_error": "In our tests on 61 crystals, our DFT code and VASP agreed within 0.05 eV on a centre and 1 point on a share nine times in ten, but another choice of orbitals often changes a share by 10 to 60% of itself, and typically moves a centre by 0.1 eV, or by 0.3 for an early metal's d and 0.7 for a metal's p."}, "notes": ["Our DFT code projects the states on free atoms' orbitals, made orthogonal by Löwdin's method, and our own script averages over energy, so counts and shares are approximate.", "A shell's centre is the mean energy of the middle 80% of its filled states, over all its element's atoms, and its marks are the means around their 10% and 90% points. Its count includes its share of the bonds, so a formally empty shell has one too.", "Energies are from the Fermi level, and states are counted down to −12 eV, or −17 for V 3d. A shell may have gaps between its marks, so its centre is a mean and needn't be a level. Weight in a distant band can pull a mark far out, and the centre too.", "Densities of states are of both spins, and are converged to about 5%, except beside narrow peaks and in dips. Those at the Fermi level are averaged over about 0.1 eV, so beside a steep edge they take in its tail.", "The rest of the states lies in shells that aren't named, such as most elements' outer s, or in no orbital, as between the atoms. Most metals' empty p shells aren't projected on, so their neighbours' counts and shares take in part of that weight.", "These states are calculated without spin–orbit coupling, which would split Pt 5d.", "The remaining notes are on the crystal's structure and ground state.", "r²SCAN puts the magnetic metals Cr, Fe and Co too low in energy beside many of their compounds, so one that has been made can seem unstable, most of all where that element is among its competing phases.", "r²SCAN can give a metal moments that are too large, or that the real one lacks, and can choose the wrong order."], "caution": "The crystal's structure or ground state is in some doubt; see the notes after the results.", "values": {"filled_shells": {"V 3d": {"electrons_per_atom": 3.7, "centre_eV": -2.43, "lower_mark_eV": -5.8, "upper_mark_eV": -0.3}, "Co 3d": {"electrons_per_atom": 7.5, "centre_eV": -2.75, "lower_mark_eV": -5.2, "upper_mark_eV": -0.7}, "Pt 5d": {"electrons_per_atom": 8.9, "centre_eV": -3.54, "lower_mark_eV": -6.2, "upper_mark_eV": -0.8}}, "states_at_the_fermi_level_per_eV_per_atom": 1.16, "mean_states_per_eV_per_atom_in_ranges_from_the_fermi_level": {"−1.5 to 0 eV": 1.17, "−0.3 to 0 eV": 1.21, "0 to 0.3 eV": 0.95, "0 to 1.5 eV": 0.7}, "shares_at_the_fermi_level_percent": {"Pt 5d": 82, "V 3d": 8, "Co 3d": 3, "the rest": 7}, "states_at_the_fermi_level_per_eV_per_atom_of_its_element": {"V 3d": 1.48, "Co 3d": 0.59, "Pt 5d": 1.08}}, "structure": {"cell": {"a": 5.51, "c": 7.876}, "sites": [["V", "1a", 0, 0, 0], ["Co", "1c", 0.5, 0.5, 0], ["Pt", "1b", 0, 0, 0.5], ["Pt", "1d", 0.5, 0.5, 0.5], ["Pt", "2e", 0, 0.5, 0.5], ["Pt", "2f", 0, 0.5, 0], ["Pt", "8r", 0.249, 0.249, 0.2409]], "relaxed_in": "r²SCAN", "starting_structure": "a calculated one from the Alexandria database"}, "ground_state": {"method": "r²SCAN", "program": "our DFT code", "energy_above_hull_meV_per_atom": 20, "magnetic_order": "ferrimagnetic", "kind_of_order_is_decided_in_this_method": false}, "notes_on_the_results": {"notes": ["Within 1.5 eV of the Fermi level the density of states, per eV and atom and averaged over about 0.1 eV, is highest (1.25) at −0.30 eV. Within 1.5 eV of the Fermi level it is lowest (0.51) at +1.30 eV.", "The remaining notes are on the crystal's structure and ground state.", "The magnetic order is undecided, since the lowest states are too close to rank with confidence."]}, "run_times": {"this_property": ["Our DFT code, r²SCAN single point with density of states (16 atoms, 245 k-points, 1,296-point k-mesh for the density of states, spin-polarised): 2.2 min on 16 vCPUs (Intel Xeon)."]}}